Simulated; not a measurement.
{"film": "amorphous Ga–Zn oxide (Ga:Zn = 5:1)", "defect": "one added O", "series": "Added O atoms in amorphous Ga–Zn oxide (Ga:Zn = 5:1), from site to site", "method": "Plane-wave PAW DFT in our DFT code, at the one k-point (¼, ¼, ¼) and at the film's own fixed lattice. r²SCAN found the structures, with the middle of a smooth cutoff at 330 eV in the searches and then at 540 eV. HSE06, DD-PBE0 and HISS are single points at those structures, at 510 eV. DD-PBE0 has 1/ε∞ = 0.309 of exact exchange, by the film's calculated ε∞, and HISS is a double range-separated hybrid. An even number of electrons was relaxed without spin, and then tested for a lower magnetic state in r²SCAN, but in the hybrids only at a peroxide's saddles with a narrow gap. \"HSE06, relaxed\" is no single point, but has each structure converged again in HSE06. At each charge DFT relaxed starting structures about the site. Where a first round of those gave a form of the wanted sort, with an even number of electrons, a learned potential proposed more. The lowest form of that sort was taken, which needn't be the lowest in the cell. Where hops were searched, it then settled, step by step, into any lower minimum that it reaches with its charge kept, either over less than 0.2 eV or, if that minimum is no hop away, by a way no higher than its lowest hop. The film wasn't annealed about it. At −2 the added O is an oxide ion like the rest, and is taken to be the one that is left over when all O are matched to the perfect film's sites by the least movement. At 0 two O are bonded, as a peroxide. The first starts lay within about 3.5 Å of the chosen O, and were followed wherever they relaxed to. The charge −1, which has one hole within 4.2 Å of the added O, was searched from their forms. A single hole counts as trapped if two atoms have at least 0.45 of its spin in r²SCAN, by Hirshfeld's moments. r²SCAN tends to spread a hole, and to distort the film too little about it. It may find none where a hybrid would, and the hybrids' single points may bind one too weakly. That, or a missed form, would make the correlation energy U too low. So a hole was also relaxed in HSE06 directly, with the metals pushed back from one O near the defect, and the spin set there. It began from r²SCAN's lowest minimum, or from the form with no hole, and r²SCAN's starts may include its result. In \"HSE06, relaxed\", levels and comparisons between sites take the lower of the two forms, unless that hole went over 4.2 Å away. Where it's over 0.1 eV the lower, those comparisons leave out the other methods' values that involve this charge, as a film's means always do. They leave out those values in every method where HSE06's hole didn't stay at the defect, and r²SCAN's lies over 0.2 eV above one that spread or went elsewhere. A formation energy has the Fermi level at the same method's conduction edge, counts O from ½O₂ at rest, and has Kumagai and Oba's correction for a charge's images. A level (q/q′) is the Fermi level at which those charges' lowest forms tie. Unless they say otherwise, levels are counted from the same method's conduction edge in the perfect cell, with its atoms at rest, so a positive one is in the band. The valence edge is that cell's highest filled level, and a level under it means that the holes would rather be in the band. Two charges' forms may lie at different places, and what is calculated from both then includes the energy of that move. The edges are from a 2×2×2 mesh through Γ. Electrons that spread over more than a quarter of the atoms are the band's, and give no value. Atoms' charges and spins, lengths and harmonic wavenumbers are r²SCAN's, the last with all but the defect's own atoms held. A free energy adds the ideal gases, those atoms' modes and an O₂'s spin states, less the chosen O's three modes for each O of the film that those atoms include or replace, and no other change in the film's vibrations or edges. To see whether the glass itself had relaxed, each of r²SCAN's forms was undone and relaxed, which can miss a gain. A form one hop away wasn't, and may include one. It's the end of a hop that was recorded, and others may end lower. In, Ga and Zn count as bonded to O, F or N within 2.65, 2.35 and 2.5 Å, and to Cl within 0.35 more. Two anions are bonded within 2.1 Å, or 2.3 with Cl. A metal's count of O leaves out an added O₂. Its bond to O is broken or made if it passes that length by 0.15 Å on both sides. Coordinates are in Å from the middle of the defect's anions, or from the O that has most of a lone hole, as are a form's distances to the chosen site and to other forms. The film's change leaves out any atom that is added or taken out, with its bonds.", "film's_making": "The film is modelled by 8 cubic, periodic and stoichiometric cells of 174 atoms, with no surface and no hydrogen of their own. A learned potential cooled each from a melt, at 10 K/ps from 1,900 to 700 K, at no pressure. r²SCAN relaxed the cells to zero pressure, though a cube keeps a shear stress of about 1 GPa, and aged them: it put a vacancy (neutral, and +2) or a proton at each O, or a hydride beside each metal atom, relaxed, undid that and relaxed again, and kept any form that was over 0.04 eV lower with no O–O or metal–metal bond. A wider search can still find lower ones. A sputtered or ALD film isn't made so, and its structure may differ.", "known_errors": "At 30 sites of ten such defects in three compositions, r²SCAN's search was repeated with up to twice the starts and other random shakes. Of their 55 forms, 51 kept their energy within 0.05 eV. The other four differed by 0.3 to 0.5 eV (20 to 35% of r²SCAN's mean gap), two each way, so a search can miss a lower form. In cells four times as large, relaxed again in r²SCAN at the lower cutoff and with no new search, 55 formation energies moved by 0.13 eV, and 39 levels by 0.12 (root mean squares; both about 9% of that gap). Those of charged added O, of two holes and of two trapped electrons moved by up to 0.5. At the same structures, 16 r²SCAN levels differed in VASP by 0.04 eV, and 47 formation energies by 0.08 (root mean squares; 3 and 6% of that gap). From each method's conduction edge, 27 two-electron levels of added O, and of N, F or Cl in an O's place, lay on average 0.60 eV higher in r²SCAN than in the RPA with G₀W₀'s edge, and 0.42 higher in HSE06 (20 and 14% of G₀W₀'s gap). DD-PBE0's and HISS's differed from the RPA's by 2 and 4% of it (root mean squares).", "lab_check": "No energy or level of this defect in an amorphous film was compared with a measurement, so those and their trends with composition are unchecked. We found no sound measured energy of a peroxide of In, Ga or Zn. In crystals, the enthalpies of making Li₂O₂, SrO₂ and BaO₂ from their metals' oxides and O₂ were compared with measured ones, at 298 K and with r²SCAN's harmonic modes. HSE06's were too high by 0.29 eV for each added O (a root mean square; 49% of their size), which misses our bar of 0.2 eV, DD-PBE0's by 49%, HISS's by 41% and r²SCAN's by 27%. HSE06's changes between metals were off by 17% of the measured changes, within our bar of 50%. HSE06's gap of amorphous InGaZnO₄ is 21% under measured ones, and DD-PBE0's and HISS's are 8 to 9% over.", "cell": {"atoms": "Ga60 Zn12 O102", "side_Å": 12.86, "film's_density_g/cm³": 5.2}, "site": "cell 7, site 167, an O that was chosen at random, apart from its cell's others", "cell's_gap_eV": {"r²SCAN": 2.26, "HSE06": 3.5, "DD-PBE0": 4.81, "HISS": 4.45, "HSE06, relaxed": 3.53}, "calculated_static_permittivity_in_the_correction": 11.0, "charges": [{"charge": "0", "starting_structures": "45", "it_is": "a peroxide ion", "bonds": ["O–O at 1.481 Å"], "its_anions": [{"atom": "O", "its_metals_(and_how_many_O_each_has)": "Ga at 1.82 Å (4 O)", "Bader_charge_e": -0.65}, {"atom": "O", "its_metals_(and_how_many_O_each_has)": "Zn at 1.92 Å (5 O), Ga at 1.92 Å (5 O)", "Bader_charge_e": -0.74}], "from_the_chosen_site_Å": 3.03, "film's_change": {"furthest_move": "O by 0.50 Å", "bonds_broken": "1 Ga–O"}, "atoms_within_3.5_Å_xyz": "O 0.00 -0.25 0.70; O 0.00 0.25 -0.70; Ga -0.29 1.29 1.62; Zn 1.91 0.33 -0.85; Ga -1.71 0.25 -1.56; O -2.04 -1.47 -0.71; O -1.28 2.51 0.70; O 0.73 -2.83 0.36; O 3.10 0.35 0.71; O -1.12 2.06 -2.19; O 1.79 2.55 -0.87; O 1.94 -1.76 -1.92; Ga -0.95 -3.12 -0.56; O 1.03 2.52 1.94; O -1.24 0.71 3.10; Ga 0.15 3.16 -1.38; O 1.12 -1.10 3.12", "its_own_atoms'_wavenumbers_cm⁻¹": [901, 610, 590, 260, 235, 170], "highest_filled_Kohn–Sham_level,_where_it's_over_the_valence_edge_and_lies_at_the_defect,_from_the_conduction_edge_eV": {"r²SCAN": -2.09, "HSE06, relaxed": -3.25}, "formation_energy_eV": {"r²SCAN": 1.25, "HSE06": 1.4, "DD-PBE0": 1.37, "HISS": 1.31, "HSE06, relaxed": 1.39}, "to_add_for_a_free_energy_eV": {"against": "0.2 bar of O₂"}}, {"charge": "−1", "starting_structures": "8", "its_anions": [{"atom": "O", "its_metals_(and_how_many_O_each_has)": "Ga at 1.90 Å (5 O), Ga at 1.97 Å (5 O), Ga at 1.98 Å (5 O)", "Bader_charge_e": -1.09, "spin": 0.4}], "atoms_with_at_least_0.1_of_the_hole's_spin": [{"atom": "O", "its_metals_(and_how_many_O_each_has)": "Ga at 1.88 Å (5 O), Ga at 1.91 Å (5 O), Ga at 2.26 Å (5 O)", "Bader_charge_e": -1.01, "spin": 0.5, "is_the_defect's_own_atom": false}, {"atom": "O", "its_metals_(and_how_many_O_each_has)": "Ga at 1.90 Å (5 O), Ga at 1.97 Å (5 O), Ga at 1.98 Å (5 O)", "Bader_charge_e": -1.09, "spin": 0.4, "from_the_first_Å": 2.24, "is_the_defect's_own_atom": true}], "from_the_chosen_site_Å": 4.78, "film's_change": {"furthest_move": "O by 0.64 Å", "move_over_0.5_Å": "1 O and 1 Ga", "bonds_broken": "1 Ga–O"}, "atoms_within_3.5_Å_xyz": "O 0.00 0.00 0.00; Ga -1.46 -1.03 0.65; Ga 0.28 1.48 -1.26; Ga 1.22 0.63 1.42; O -0.48 0.33 2.16; O 1.50 2.06 0.23; O -1.47 -1.94 -1.00; O 1.52 -1.85 -1.21; O -1.04 0.92 -2.59; O -2.75 0.27 1.06; O -1.08 2.68 -0.76; O 2.38 -0.81 1.63; O 1.68 0.90 -2.38; Ga -1.82 -0.80 -2.56; Ga 2.52 -2.13 0.30; Ga -1.89 1.61 2.25; O -1.37 -2.46 1.84; Ga -0.03 -2.91 -1.84", "formation_energy_eV": {"r²SCAN": -0.4, "HSE06": -0.19, "DD-PBE0": -0.7, "HISS": -0.45, "HSE06, relaxed": -0.24}, "of_which_the_images'_correction_in_r²SCAN_eV": 0.13, "the_hole_as_it_relaxed_in_HSE06_directly,_with_that_method's_lengths_and_spins": {"its_anions": [{"atom": "O", "its_metals_(and_how_many_O_each_has)": "Ga at 1.89 Å (5 O), Ga at 1.96 Å (5 O), Ga at 1.98 Å (5 O)", "spin": 0.37}], "atoms_with_at_least_0.1_of_the_hole's_spin": [{"atom": "O", "its_metals_(and_how_many_O_each_has)": "Ga at 1.89 Å (5 O), Ga at 1.91 Å (5 O), Ga at 2.28 Å (5 O)", "spin": 0.57, "is_the_defect's_own_atom": false}, {"atom": "O", "its_metals_(and_how_many_O_each_has)": "Ga at 1.89 Å (5 O), Ga at 1.96 Å (5 O), Ga at 1.98 Å (5 O)", "spin": 0.37, "from_the_first_Å": 2.2, "is_the_defect's_own_atom": true}], "from_the_chosen_site_Å": 4.84, "from_the_other_charges'_forms_Å": {"0": 7.1, "−2": 0.2}, "film's_change": {"furthest_move": "O by 0.66 Å", "move_over_0.5_Å": "1 O and 1 Ga", "bonds_broken": "1 Ga–O"}, "formation_energy_eV": {"HSE06, relaxed": -0.24}}}, {"charge": "−2", "starting_structures": "39", "it_is": "an oxide ion", "its_anions": [{"atom": "O", "its_metals_(and_how_many_O_each_has)": "Ga at 1.86 Å (5 O), Ga at 1.88 Å (5 O), Ga at 1.93 Å (5 O)", "Bader_charge_e": -1.34}], "from_the_chosen_site_Å": 4.61, "film's_change": {"furthest_move": "O by 0.77 Å", "move_over_0.5_Å": "1 O and 1 Ga", "bonds_broken": "1 Ga–O"}, "atoms_within_3.5_Å_xyz": "O 0.00 0.00 0.00; Ga 0.18 1.47 -1.14; Ga -1.41 -0.89 0.87; Ga 0.96 0.64 1.54; O -0.65 0.26 2.42; O 1.34 2.14 0.38; O -1.57 -1.91 -0.81; O 1.50 -1.94 -1.15; O -1.15 0.95 -2.48; O 1.60 0.94 -2.27; O 2.23 -0.77 1.75; O -1.20 2.69 -0.66; O -2.86 0.31 1.17; Ga -1.91 -0.77 -2.36; Ga 2.40 -2.08 0.44; Ga -0.15 -2.87 -1.68; Ga 2.21 -0.77 -2.37; O -1.48 -2.45 1.96", "its_own_atoms'_wavenumbers_cm⁻¹": [676, 530, 354], "highest_filled_Kohn–Sham_level,_where_it's_over_the_valence_edge_and_lies_at_the_defect,_from_the_conduction_edge_eV": {"r²SCAN": -1.47, "HSE06": -2.62, "DD-PBE0": -3.93, "HISS": -3.63, "HSE06, relaxed": -2.65}, "formation_energy_eV": {"r²SCAN": -1.85, "HSE06": -2.07, "DD-PBE0": -3.16, "HISS": -2.88, "HSE06, relaxed": -2.14}, "of_which_the_images'_correction_in_r²SCAN_eV": 0.55, "to_add_for_a_free_energy_eV": {"against": "0.2 bar of O₂", "100 °C": 0.41}}], "between_the_charges'_forms_in_r²SCAN_Å": {"0 and −1": 7.0, "0 and −2": 6.9, "−1 and −2": 0.2}, "levels_from_the_conduction_edge_eV": {"(0/−2)": {"r²SCAN": -1.55, "HSE06": -1.74, "DD-PBE0": -2.27, "HISS": -2.09, "HSE06, relaxed": -1.76}, "(0/−1)": {"r²SCAN": -1.65, "HSE06": -1.59, "DD-PBE0": -2.07, "HISS": -1.76, "HSE06, relaxed": -1.63}, "(−1/−2)": {"r²SCAN": -1.45, "HSE06": -1.88, "DD-PBE0": -2.46, "HISS": -2.42, "HSE06, relaxed": -1.9}}, "those_levels_over_the_valence_edge_eV": {"(0/−2)": {"r²SCAN": 0.71, "HSE06": 1.76, "DD-PBE0": 2.55, "HISS": 2.35, "HSE06, relaxed": 1.76}, "(0/−1)": {"r²SCAN": 0.61, "HSE06": 1.9, "DD-PBE0": 2.74, "HISS": 2.69, "HSE06, relaxed": 1.9}, "(−1/−2)": {"r²SCAN": 0.81, "HSE06": 1.62, "DD-PBE0": 2.35, "HISS": 2.02, "HSE06, relaxed": 1.63}}, "correlation_energy_U,_the_second_electron's_level_less_the_first's_eV": {"r²SCAN": 0.2, "HSE06": -0.29, "DD-PBE0": -0.39, "HISS": -0.67, "HSE06, relaxed": -0.27}, "stablest_of_these_charges_at_the_conduction_edge,_before_any_hop": {"r²SCAN": "−2", "HSE06": "−2", "DD-PBE0": "−2", "HISS": "−2", "HSE06, relaxed": "−2"}, "those_methods_agree_on_it": true, "note_on_the_runs": "A run of rough relaxations has up to four, with the time of all and the steps of the longest.", "run_times": ["rough r²SCAN relaxations of a search, in our DFT code, 35 runs (174 to 175 atoms): 52 to 1,836 s each on 4 vCPUs (AMD EPYC, Intel Xeon).", "relaxations with a learned potential, and not DFT, 2 runs (175 atoms): 7 to 9 s each on one shared H100.", "r²SCAN relaxation and single point, in our DFT code, 4 runs (174 to 175 atoms): 223 to 410 s each on 8 vCPUs (AMD EPYC, Intel Xeon).", "single points in HSE06, DD-PBE0, HISS, with the search for lower states, in our DFT code, 4 runs (174 to 175 atoms): 37 to 113 s each on one H100.", "HSE06 relaxation and single point, in our DFT code, 5 runs (174 to 175 atoms): 21 to 52 s each on one H100.", "r²SCAN force constants by finite differences, in our DFT code, 3 runs (174 to 175 atoms): 203 to 1,669 s each on 8 vCPUs (AMD EPYC, Intel Xeon).", "the molecule O₂ in each method, in our DFT code (2 atoms): 44 s on one H200.", "single points in r²SCAN, HSE06, DD-PBE0, HISS, with the search for lower states, in our DFT code (174 atoms): 127 s on one H100.", "single points in HSE06, with the search for lower states, in our DFT code (174 atoms): 41 s on one H100."]}